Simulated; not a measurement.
{"formula": "Ni4Ir2GaSi", "space_group": "P-4m2", "property": "magnetic ground state among collinear orders", "method": {"name": "r²SCAN", "program": "dft", "known_error": "On metals of V to Ni other than oxides and halides in our tests, it told rightly whether a magnet has a net moment or is an antiferromagnet in 82 of 96, made strong magnets' net moments 14% too large on average, and gave moments to 13 of 22 that have no magnetic order. Its competing phases and elements may have used any of our builds. Put on one zero, their energies agreed within 0.13 meV per atom in nine of ten, but about one magnetic run in fifty ended in another state."}, "notes": ["The moments are spins alone, and a site's is that within a sphere whose radius is about 0.4 of its atom's shortest bond.", "A label such as Ni1 counts that element's sites, in the structure's order.", "The values with spin–orbit coupling rest on a further run, with no atom moved and the spins started along c. All the others leave it out.", "Moments that are too large can reverse the polarisation's sign, as they do in iron.", "In our tests r²SCAN made most magnetic metals' net moments too large, a few by over half. A weak moment can be several times too large, and even a large one may not be real."], "caution": "Some of these results are doubtful; see the notes after them.", "structure": {"cell": {"a": 3.778, "c": 6.749}, "sites": [["Ni", "1a", 0, 0, 0], ["Ni", "1c", 0.5, 0.5, 0.5], ["Ni", "2g", 0, 0.5, 0.2603], ["Ir", "2g", 0, 0.5, 0.736], ["Ga", "1b", 0.5, 0.5, 0], ["Si", "1d", 0, 0, 0.5]], "relaxed_in": "r²SCAN", "starting_structure": "a calculated one from the Open Quantum Materials Database"}, "values": {"magnetic_order": "ferromagnetic", "kind_of_order_is_decided_in_this_method": true, "net_moment_μB_per_formula_unit": 2.7, "magnetisation_T": 0.33, "site_moments_μB": {"Ni1": 0.69, "Ni2": 0.84, "Ni3": 0.39, "Ir": 0.28}, "spin_polarisation_at_fermi_level_percent": -64, "with_spin_orbit": {"sizes_of_spin_moments_μB": {"Ni": {"from": 0.36, "to": 0.8}, "Ir": 0.26}, "net_spin_moment_μB_per_formula_unit": 2.55}, "without_it_on_the_same_k_points": {"sizes_of_spin_moments_μB": {"Ni": {"from": 0.4, "to": 0.86}, "Ir": 0.29}, "net_spin_moment_μB_per_formula_unit": 2.76}, "list_of_orders": [{"order": "parallel spins", "energy_meV_per_magnetic_atom": 0}, {"order": "spins opposed in none of the Ni2–Ni3 pairs at 2.49 Å, none of the Ir–Ni1 pairs at 2.60 Å, none of the Ni1–Ni1 pairs at 3.78 Å, half of the Ni1–Ni2 pairs at 4.30 Å and all of the Ni1–Ni1 pairs at 6.75 Å (0.4 to 0.8 μB on only 3/4 of the Ni and 0.3 μB on only half of the Ir)", "energy_meV_per_magnetic_atom": 16.3}, {"order": "spins opposed in all of the Ni1–Ni1 pairs at 3.78 Å, half of the Ni1–Ni2 pairs at 4.30 Å and all of the Ni1–Ni1 pairs at 6.75 Å (0.7 μB on only half of the Ni and no moment on Ir)", "energy_meV_per_magnetic_atom": 34}]}, "ground_state": {"method": "r²SCAN", "program": "dft", "energy_above_hull_meV_per_atom": 45}, "notes_on_the_results": {"notes": ["By their coarse meshes of k-points, the list's energies can be several meV off.", "The polarisation is averaged over about 0.1 eV, and is negative since it favours the minority spin.", "The crystal's relaxation moved far from the starting structure.", "This is the lowest state found from 17 collinear starts. The list's distances and energies, per magnetic atom, are from rougher runs with fewer k-points, on the structure relaxed from parallel spins. With the two compared states relaxed and with the full k-points, the best other state of short period lies 17.4 meV per magnetic atom higher. An order that turns over less often, as with two layers up and two down, or unevenly, as with one spin in four, lies closer to parallel spins, at +12.7 meV per magnetic atom with the full k-points, but isn't counted as the best other state. The list leaves out further states, from +40 up. The atoms that count as magnetic here are half of the Ni."]}}